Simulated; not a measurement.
{"formula": "Na2MnHfTe4", "space_group": "P2/m", "property": "relaxed structure and formation energy", "method": {"name": "r²SCAN+rVV10", "program": "dft"}, "notes": ["A learned potential took the relaxation's first steps, and DFT finished it. No distortion of lower symmetry was looked for, except any that an order of spins or orbitals brings, so the crystal may be unstable against one.", "The values with spin–orbit coupling rest on a further run, with no atom moved and the spins started along c. All the others leave it out.", "The hull is built from a list of measured and predicted phases of these elements, in the same method. Most of those were relaxed by a learned potential and then loosely by DFT, which in a few left the potential's cell as it was.", "In our tests the cohesive energies of 22 transition metals missed by 0.4 eV per atom on average, and a compound carries its elements' errors in proportion.", "A label such as Na1 counts that element's sites, in the structure's order.", "Our list of phases has no other structure of this formula, so none was compared.", "Its gap is called direct or indirect in the zone of the magnetic cell, which is twice as large as the crystal's primitive cell and folds its bands.", "r²SCAN+rVV10 can choose the wrong magnetic order, or give one to a crystal that really has none."], "caution": "Some of these results are doubtful; see the notes after them.", "structure": {"cell": {"a": 7.28, "b": 4.162, "c": 7.759, "beta": 108.16}, "sites": [["Na", "1a", 0, 0, 0], ["Na", "1e", 0.5, 0.5, 0], ["Mn", "1f", 0, 0.5, 0.5], ["Hf", "1g", 0.5, 0, 0.5], ["Te", "2m", 0.2397, 0, 0.7153], ["Te", "2n", 0.2637, 0.5, 0.2767]], "relaxed_in": "r²SCAN+rVV10", "before_relaxation": {"source": "a calculated one from the Alexandria database", "space_group": "P2/m", "cell": {"a": 7.359, "b": 4.146, "c": 7.909, "beta": 107.98}, "sites": [["Na", "1a", 0, 0, 0], ["Na", "1e", 0.5, 0.5, 0], ["Mn", "1f", 0, 0.5, 0.5], ["Hf", "1g", 0.5, 0, 0.5], ["Te", "2m", 0.2346, 0, 0.7088], ["Te", "2n", 0.2651, 0.5, 0.279]]}}, "values": {"formation_energy_eV_per_atom": -0.938, "energy_above_hull_meV_per_atom": 22, "cohesive_energy_eV_per_atom": 3.74, "band_gap_eV": 0.26, "gap_is_direct": false, "least_direct_gap_eV": 0.29, "density_g_per_cm3": 5.87, "volume_Å3_per_atom": 27.92, "magnetic_order": "antiferromagnetic", "kind_of_order_is_decided_in_this_method": true, "net_moment_μB_per_formula_unit": 0.0, "formation_energy_with_spin_orbit_eV_per_atom": -0.931, "band_gap_with_spin_orbit_eV": 0.24, "dimensions_of_bonding": 3, "is_polar": false, "nearest_neighbours_Å": {"Hf–Te": 2.89, "Mn–Te": 2.89, "Na–Te": 3.14}, "neighbours": {"Na1": "6 Te (4 at 3.17 and 2 at 3.21 Å) [NaTe₆ octahedron, angles 82 to 98°]", "Na2": "6 Te (2 at 3.14 and 4 at 3.19 Å) [NaTe₆ octahedron, angles 81 to 99°]", "Mn": "6 Te (4 at 2.89 and 2 at 2.96 Å) [MnTe₆ octahedron]", "Hf": "6 Te (2 at 2.89 and 4 at 2.90 Å) [HfTe₆ octahedron]", "Te1": "2 Mn at 2.89 Å, 1 Hf at 2.89 Å and 3 Na (2 at 3.19 and 1 at 3.21 Å)", "Te2": "2 Hf at 2.90 Å, 1 Mn at 2.96 Å and 3 Na (1 at 3.14 and 2 at 3.17 Å)"}, "lowest_mixture_of_other_formulas": [{"formula": "Na2HfTe3", "space_group": "C2/m", "share_of_atoms": 0.75, "formation_energy_eV_per_atom": -1.092, "structure_is_from": "Alexandria"}, {"formula": "MnTe", "space_group": "P4/nmm", "share_of_atoms": 0.25, "formation_energy_eV_per_atom": -0.568, "structure_is_from": "our own calculations"}], "energy_above_that_mixture_meV_per_atom": 22}, "notes_on_the_results": {"notes": ["Through its 6 Te, Na1 shares edges with 6 Na, 4 Mn and 2 Hf, and corners with 6 Hf. Through its 6 Te, Na2 shares edges with 6 Na, 2 Mn and 4 Hf, and corners with 6 Mn. Through its 6 Te, Mn shares edges with 6 Na, 2 Mn and 4 Hf, and corners with 6 Na. Through its 6 Te, Hf shares edges with 6 Na, 4 Mn and 2 Hf, and corners with 6 Na.", "The formation energy is relative to bcc Na, antiferromagnetic δ-Mn (lower in r²SCAN+rVV10 than its usual form), hcp Hf and trigonal Te.", "The MnTe in the mixture lies 12 meV per atom below its usual form, which is in space group P6_3/mmc (COD 1537607).", "Spin–orbit coupling changes the gap by at most a third, and on average narrows the direct gaps by under a third of the least one, so the bands are taken not to be inverted by it.", "Calculated moments can open a gap as narrow as this crystal's in one that is really a metal, as r²SCAN's do in TaSe₂, though a real gap may also be wider."], "on_the_method": {"known_error": "On compounds with a large volume per atom in our tests, it missed measured formation enthalpies by 0.06 eV per atom and volumes by 1.7% on average. Its competing phases and elements may have used any of our builds. Put on one zero, their energies agreed within 0.13 meV per atom in nine of ten, but about one magnetic run in fifty ended in another state."}}, "run_times": {"relaxation_and_ground_state": ["The learned potential PET-OMat, first guess at the structure, which DFT may not use (8 atoms): 10 s on 4 vCPUs (AMD EPYC).", "r²SCAN+rVV10 single point (8 atoms, 48 k-points, spin-polarised): 14 s on 4 vCPUs (Intel Xeon).", "r²SCAN+rVV10 single point, 14 runs (spin-polarised): from 8 s to 47 s (both of those: 8 atoms, 240 k-points, light settings) on 16 vCPUs (Intel Xeon), summing to 5.2 min.", "r²SCAN+rVV10 relaxation, 2 runs (spin-polarised): 19 s (8 atoms, 168 k-points, 6 steps) and 2.0 min (16 atoms, 192 k-points, 4 steps) on 16 vCPUs (Intel Xeon).", "r²SCAN+rVV10 single point with band energies, 4 runs (16 atoms, spin-polarised): from 21 s (36 k-points, bands at 15 k-points) to 87 s (192 k-points, bands at 40 k-points) on 16 vCPUs, summing to 4.0 min.", "r²SCAN+rVV10+SOC single point with band energies, 2 runs (16 atoms, 36 k-points): 44 s (with a search for the band edges over many further k-points) and 62 s (bands at 15 k-points) on 16 vCPUs (Intel Xeon).", "Together these used 3.6 vCPU-hours."]}}